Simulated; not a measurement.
{"formula": "Ag4OF2", "space_group": "C2/m", "property": "surface energy and work function", "of": {"face": "(0 0 1)", "termination": "half a plane of O, with Ag at 0.52 Å beneath it as cut"}, "method": {"name": "r²SCAN on a slab", "program": "dft", "known_error": "In our r²SCAN tests on four faces of Fe and Ni, work functions were 0.25 to 1.0 eV too low, and Fe's mean surface energy matched measurement; other magnets' are untested."}, "notes": ["The slab was started in the crystal's magnetic order, and no other was tried at the face.", "The surface stress is rough: in our test on one face of a metal, it went from 0.8 to 1.9 N/m with the mesh and the thickness.", "The cut leaves half of one plane on each side, and a face that ends in a whole plane can have very different values.", "The slab is bare and stoichiometric. A learned potential (PET-OMat) chose its cut and starting positions, from which r²SCAN relaxed it, with its middle held. A reconstruction may have been missed, and no other thickness was tried.", "The remaining notes are on the crystal's structure and ground state.", "Without a U, r²SCAN can turn an insulating oxide or halide with moments into a metal."], "caution": "Some of these results are doubtful; see the notes after them.", "values": {"surface_energy_J_per_m2": 0.59, "work_function_eV": 5.53, "tensile_surface_stress_averaged_over_directions_N_per_m": 0.4, "outer_atoms_move_out_from_slab_middle_A": {"O": -0.44}}, "structure": {"cell": {"a": 12.946, "b": 3.073, "c": 5.554, "beta": 115.11}, "sites": [["Ag", "4i", 0.1025, 0, 0.444], ["Ag", "4i", 0.3923, 0, 0.1025], ["O", "2a", 0, 0, 0], ["F", "4i", 0.2525, 0, 0.2594]], "relaxed_in": "r²SCAN", "starting_structure": "a calculated one from the Alexandria database", "slab": {"atoms": 56, "thickness_A": 20.1, "surface_cell": {"a": 6.15, "b": 6.65, "gamma": 103.4}}}, "ground_state": {"method": "r²SCAN", "program": "dft", "energy_above_hull_meV_per_atom": 52, "magnetic_order": "antiferromagnetic"}, "notes_on_the_results": {"notes": ["Relaxing forms new Ag–F bonds of 2.16 Å in place of severed ones.", "It moves F atoms by up to 1.4 Å, so the values are of a face that has rearranged, and may no longer end as it was cut.", "The cut breaks 20.1 Ag–F (2.59 Å) and 15.1 Ag–O (2.25 to 2.30 Å) bonds per nm², for the two new faces together.", "The remaining notes are on the crystal's structure and ground state.", "DFT often gives a metal weak moments that the real one lacks, so this one's may not be real."]}, "run_times": {"this_property": ["The learned potential PET-OMat, first guess at the structure, which DFT may not use (14 atoms): 8 s on 4 vCPUs (AMD EPYC).", "The learned potential PET-OMat, screening and relaxations of candidate slabs, 4 runs: from 2.8 min (at most 96 atoms, 1 face) to 9.8 min (at most 96 atoms, 14 faces) on 16 vCPUs (AMD EPYC), summing to 20 min.", "r²SCAN relaxation in a fixed cell, 6 runs (spin-polarised, cell with vacuum): from 34 s (28 atoms, 48 k-points, 4 steps) to 11 min (70 atoms, 20 k-points, 10 steps) on 16 vCPUs, summing to 30 min.", "r²SCAN single point, 7 runs (spin-polarised): from 59 s (14 atoms, 945 k-points) to 5.5 min (70 atoms, 35 k-points, cell with vacuum) on 16 vCPUs, summing to 18 min.", "Together these used 18 vCPU-hours.", "These runs were for 4 cuts of its faces together."]}}